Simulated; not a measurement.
{"formula": "Rb4K2BiSb", "space_group": "P-6m2", "property": "orbital make-up of the electronic states", "method": {"name": "r²SCAN+rVV10, with Löwdin's projections of the states", "program": "our DFT code", "known_error": "In our tests on 61 crystals, our DFT code and VASP agreed within 0.05 eV on a centre and 1 point on a share nine times in ten, but another choice of orbitals often changes a share by 10 to 60% of itself, and typically moves a centre by 0.1 eV, or by 0.3 for an early metal's d and 0.7 for a metal's p."}, "notes": ["Our DFT code projects the states on free atoms' orbitals, made orthogonal by Löwdin's method, and our own script averages over energy, so counts and shares are approximate.", "A shell's centre is the mean energy of the middle 80% of its filled states, over all its element's atoms, and its marks are the means around their 10% and 90% points. Its count includes its share of the bonds, so a formally empty shell has one too.", "Energies are from the valence-band top, and states are counted down to −17 eV. A shell may have gaps between its marks, so its centre is a mean and needn't be a level. Weight in a distant band can pull a mark far out, and the centre too.", "The shares of the highest filled and the lowest empty state are means over any states that are degenerate with them. Those within 0.3 eV can differ, since a flatter band nearby can outweigh that state.", "These states are calculated without spin–orbit coupling, which would split Bi 6p, Rb 4p and Sb 5p, and could mix or swap the make-up of the band edges.", "The remaining notes are on the crystal's structure and ground state.", "The ground state's two gaps alone don't show whether spin–orbit coupling has inverted the bands.", "Without spin–orbit coupling, the gap in r²SCAN+rVV10 of a compound of Pb, Bi or Po can be far wider than the real one, as it is in PbTe and Bi₂Te₃.", "With spin–orbit coupling a gap in r²SCAN+rVV10 is usually too narrow, unless the bands are inverted, so it needn't be nearer the real one than the gap without."], "caution": "Some of these results are doubtful; see the notes after them.", "structure": {"cell": {"a": 6.172, "c": 11.324}, "sites": [["Rb", "2g", 0, 0, 0.3362], ["Rb", "2h", "1/3", "2/3", 0.1681], ["K", "1e", "2/3", "1/3", 0], ["K", "1f", "2/3", "1/3", 0.5], ["Bi", "1a", 0, 0, 0], ["Sb", "1d", "1/3", "2/3", 0.5]], "relaxed_in": "r²SCAN+rVV10", "starting_structure": "a calculated one from the Open Quantum Materials Database"}, "values": {"filled_shells": {"Rb 4p": {"electrons_per_atom": 6.0, "centre_eV": -12.28, "lower_mark_eV": -12.5, "upper_mark_eV": -12.1}, "K 3p": {"electrons_per_atom": 6.0, "centre_eV": -14.78, "lower_mark_eV": -14.9, "upper_mark_eV": -14.7}, "Bi 6s": {"electrons_per_atom": 1.8, "centre_eV": -8.95, "lower_mark_eV": -9.0, "upper_mark_eV": -8.9}, "Bi 6p": {"electrons_per_atom": 4.7, "centre_eV": -0.33, "lower_mark_eV": -0.9, "upper_mark_eV": -0.1}, "Sb 5s": {"electrons_per_atom": 1.8, "centre_eV": -7.27, "lower_mark_eV": -7.3, "upper_mark_eV": -7.2}, "Sb 5p": {"electrons_per_atom": 4.7, "centre_eV": -0.38, "lower_mark_eV": -0.9, "upper_mark_eV": -0.1}}, "shares_within_0.3_eV_of_the_valence_band_top_percent": {"Bi 6p": 47, "Sb 5p": 43, "the rest": 10}, "shares_within_0.3_eV_of_the_conduction_band_bottom_percent": {"Sb 5s": 8, "Bi 6p": 8, "Bi 6s": 8, "Sb 5p": 7, "the rest": 70}, "shares_of_the_highest_filled_state_percent": {"Bi 6p": 72, "Sb 5p": 23, "the rest": 5}, "shares_of_the_lowest_empty_state_percent": {"Sb 5s": 10, "Bi 6s": 9, "the rest": 81}}, "ground_state": {"method": "r²SCAN+rVV10", "program": "our DFT code", "energy_above_hull_meV_per_atom": 3, "magnetic_order": "none"}, "notes_on_the_results": {"notes": ["The highest energy at which Rb 4p holds most of the states is −12.02 eV, and the next band begins 3.00 eV above that. The highest energy at which K 3p holds most of the states is −14.72 eV, and the next band begins 2.15 eV above that.", "The rest of the states lies in shells that aren't named, such as most elements' outer s, or in no orbital, as between the atoms. At the conduction-band bottom it is so large that the named shells are a poor description. Most metals' empty p shells aren't projected on, so their neighbours' counts and shares take in part of that weight."]}, "run_times": {"this_property": ["Our DFT code, r²SCAN+rVV10 single point with density of states (8 atoms, 108 k-points, 605-point k-mesh for the density of states): 14 s on 16 vCPUs (AMD EPYC)."]}}